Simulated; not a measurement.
{"formula": "WAlSi", "space_group": "P3_212", "property": "Bader charges", "method": {"name": "r²SCAN, with Bader's analysis of the density", "program": "our DFT code", "known_error": "In our tests on over 100 crystals, our DFT code's and VASP's mean charges of an element differed by 0.01 e in the median, and by about 0.3 e at most, in perchlorates, where our DFT code's match a calculation with all the electrons."}, "notes": ["A Bader charge is not an oxidation state: in a salt it's usually smaller, and in an alloy it also counts how the atoms share the space.", "Our own script averages the atoms' charges, and gives any maximum of the density on a bond between two like atoms of a non-metal or metalloid to those atoms.", "Electrons between the atoms, as in an electride, count as an atom's unless the density has a maximum there.", "The values leave out spin–orbit coupling."], "structure": {"cell": {"a": 4.727, "c": 6.584}, "sites": [["W", "3a", 0.1601, 0.8399, "2/3"], ["Al", "3a", 0.5, 0.5, "2/3"], ["Si", "3a", 0.8254, 0.1746, "2/3"]], "relaxed_in": "r²SCAN", "starting_structure": "a calculated one, made by putting other elements into a structure from the Materials Project or the Crystallography Open Database and relaxing it with the learned potential PET-OMat"}, "values": {"mean_charges_e": {"W": -1.04, "Al": 1.9, "Si": -0.86}, "mean_basin_volumes_Å3": {"W": 20.6, "Al": 5.6, "Si": 16.3}}, "ground_state": {"method": "r²SCAN", "program": "our DFT code", "energy_above_hull_meV_per_atom": 0, "magnetic_order": "none"}, "run_times": {"this_property": ["Our DFT code, r²SCAN single point with Bader charges (9 atoms, 648 k-points): 74 s on 4 vCPUs (AMD EPYC)."]}}